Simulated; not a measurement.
{"formula": "La3Pd2Si2N3", "space_group": "I4/mmm", "property": "relaxed structure and formation energy", "method": {"name": "r²SCAN", "program": "dft", "known_error": "On compounds other than oxides and halides in our tests, it missed measured formation enthalpies by 0.06 eV per atom and volumes by 1.6% on average. Its competing phases and elements may have used any of our builds. Put on one zero, their energies agreed within 0.13 meV per atom in nine of ten, but about one magnetic run in fifty ended in another state."}, "notes": ["A learned potential took the relaxation's first steps, and DFT finished it. No distortion of lower symmetry was looked for, except any that an order of spins or orbitals brings, so the crystal may be unstable against one.", "The hull is built from a list of measured and predicted phases of these elements, in the same method. Most of those were relaxed by a learned potential and then loosely by DFT, which in a few left the potential's cell as it was.", "In our tests the cohesive energies of 22 transition metals missed by 0.4 eV per atom on average, and a compound carries its elements' errors in proportion.", "The states at the Fermi level are averaged over about 0.1 eV.", "A label such as La1 counts that element's sites, in the structure's order.", "Our list of phases has no other structure of this formula, so none was compared."], "structure": {"cell": {"a": 3.912, "c": 22.439}, "sites": [["La", "2a", 0, 0, 0], ["La", "4e", 0, 0, 0.3862], ["Pd", "4d", 0, 0.5, 0.25], ["Si", "4e", 0, 0, 0.1871], ["N", "2b", 0, 0, 0.5], ["N", "4e", 0, 0, 0.1097]], "relaxed_in": "r²SCAN", "before_relaxation": {"source": "a calculated one from the Open Quantum Materials Database", "space_group": "I4/mmm", "cell": {"a": 3.906, "c": 22.513}, "sites": [["La", "2a", 0, 0, 0], ["La", "4e", 0, 0, 0.387], ["Pd", "4d", 0, 0.5, 0.25], ["Si", "4e", 0, 0, 0.1861], ["N", "2b", 0, 0, 0.5], ["N", "4e", 0, 0, 0.1087]]}}, "values": {"formation_energy_eV_per_atom": -1.309, "energy_above_hull_meV_per_atom": 4, "cohesive_energy_eV_per_atom": 5.68, "band_gap_eV": 0.0, "states_at_fermi_level_per_eV_per_atom": 0.39, "unenhanced_sommerfeld_coefficient_mJ_per_K2_per_mol_of_atoms": 0.91, "density_g_per_cm3": 7.04, "volume_Å3_per_atom": 17.17, "magnetic_order": "none", "dimensions_of_bonding": 3, "is_polar": false, "nearest_neighbours_Å": {"Si–N": 1.74, "Pd–Si": 2.41, "La–N": 2.46}, "neighbours": {"La1": "6 N (2 at 2.46 and 4 at 2.77 Å, the nearest two 180° apart) and 12 La (8 at 3.76 and 4 at 3.91 Å) [LaN₆ octahedron, uneven bonds]", "La2": "5 N (1 at 2.55 and 4 at 2.77 Å), 4 Si at 3.22 Å, 4 Pd at 3.63 Å and 8 La (4 at 3.76 and 4 at 3.91 Å)", "Pd": "4 Si at 2.41 Å and 4 Pd at 2.77 Å", "Si": "1 N at 1.74 Å, 4 Pd at 2.41 Å and 4 La at 3.22 Å", "N1": "6 La (2 at 2.55 and 4 at 2.77 Å) [NLa₆ octahedron]", "N2": "1 Si at 1.74 Å and 5 La (1 at 2.46 and 4 at 2.77 Å) [NSiLa₅ octahedron, uneven bonds]"}, "shortest_distances_of_other_pairs_Å": {"Si–Si": 3.91}, "lowest_mixture_of_other_formulas": [{"formula": "La5Si3N9", "space_group": "Cmce", "share_of_atoms": 0.486, "formation_energy_eV_per_atom": -1.586, "structure_is_from": "the Materials Project"}, {"formula": "LaPd2Si", "space_group": "Cmcm", "share_of_atoms": 0.343, "formation_energy_eV_per_atom": -0.954, "structure_is_from": "OQMD"}, {"formula": "LaN", "space_group": "I4mm", "share_of_atoms": 0.086, "formation_energy_eV_per_atom": -1.531, "structure_is_from": "our own calculations"}, {"formula": "LaPdSi", "space_group": "P2_1/c", "share_of_atoms": 0.086, "formation_energy_eV_per_atom": -0.994, "structure_is_from": "the Materials Project"}], "energy_above_that_mixture_meV_per_atom": 4}, "notes_on_the_results": {"notes": ["Through its 6 N, La1 shares edges with 12 La, and corners with 4 La (La–N–La 180°). Through its 5 N, La2 shares edges with 8 La, and corners with 5 La (La–N–La 176 to 180°). That count leaves out Pd and Si.", "The formation energy is relative to double hcp La, fcc Pd (ferromagnetic in r²SCAN, unlike the real metal; the moments lower that metal by about 10 meV per Pd atom), diamond Si and N₂ molecules.", "The LaN in the mixture lies 12 meV per atom below a measured form, which is in space group Fm-3m (COD 1537959).", "No lower state came from starting with parallel or opposed spins."]}, "run_times": {"relaxation_and_ground_state": ["The learned potential PET-MAD, first guess at the structure, which DFT may not use (10 atoms): 12 s on 4 vCPUs (AMD EPYC).", "r²SCAN single point, 9 runs: from 8 s (10 atoms, 243 k-points, light settings) to 18 s (20 atoms, 100 k-points, spin-polarised, light settings) on 4 vCPUs (AMD EPYC), summing to 2.0 min.", "r²SCAN single point, 2 runs (20 atoms, 100 k-points, spin-polarised, light settings): 9 to 11 s each on 16 vCPUs (AMD EPYC).", "r²SCAN relaxation (10 atoms, 256 k-points, 5 steps): 9 s on 16 vCPUs (AMD EPYC).", "r²SCAN single point with band energies (10 atoms, 256 k-points, bands at 119 k-points): 8 s on 16 vCPUs (AMD EPYC).", "Together these used 19 vCPU-minutes."]}}